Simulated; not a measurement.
{"formula": "Ba3Sr3As4P2", "space_group": "P-62m", "property": "lattice thermal conductivity", "of": {"temperature_K": 300}, "method": {"name": "the phonons' Boltzmann equation with three-phonon, four-phonon and isotope scattering, and wave-like tunnelling between branches, on forces from r²SCAN+rVV10", "program": "The DFT code, phono3py 4.13 and FourPhonon 1.3, with our own scripts for the force constants", "known_error": "In our test of r²SCAN near 300 K on 44 crystals that are bonded in three dimensions, it lay typically 13% above single crystals' measured values and 50% above polycrystals', and one in ten was off by a factor of 2."}, "notes": ["Ba and Sr are ordered here on sites with like surroundings, over which a real sample may mix them at random. The conductivity is the ordered model's. Scattering by disorder is left out, so the disordered alloy's may be several times lower, above all where it mixes unlike masses.", "The conductivity is a mean over directions, for the perfect lattice as it is at 0 K, whether or not that survives to this temperature.", "The force constants were fitted to the forces in 90 randomly displaced supercells, with Born charges found by perturbation theory with r²SCAN.", "The strongest bonds set the cubic forces' share, which says little of a loosely held atom.", "The carriers' medians are weighted by the heat that each mode carries, and that of the free path needn't be the product of the other two. These medians follow whichever modes still carry the heat, so more scattering can raise them.", "Branches are counted from the lowest at each wavevector.", "The phonons' mesh has 891 wavevectors, and a listed mode's share of the heat is that of all its equivalent wavevectors together. The modes nearest Γ also stand for the longer waves that the mesh misses, so their shares, and those of the lowest frequencies, depend on the mesh.", "Tunnelling between branches is in the conductivity, and is left out of the shares of the heat and of the medians.", "Wavevectors q are in the reciprocal axes of the conventional cell."], "caution": "The crystal's structure or ground state is in some doubt; see the notes after the results.", "values": {"conductivity_W_per_m_K": 2.7, "conductivity_by_axis_W_per_m_K": {"a": 2.6, "b": 2.6, "c": 2.9}, "isotopically_pure_conductivity_W_per_m_K": 2.7, "conductivity_in_100_nm_grains_W_per_m_K": 1.9, "conductivity_by_axis_within_one_100_nm_grain_W_per_m_K": {"a": 1.8, "b": 1.8, "c": 2.2}, "frequency_below_which_heat_is_carried_in_100_nm_grains_cm-1": {"50%": 59, "90%": 108}, "percent_of_heat_by_the_lowest_three_branches_in_100_nm_grains": 55, "lattice_thermal_diffusivity_mm2_per_s": 2.2, "isochoric_heat_capacity_MJ_per_m3_K": 1.23, "heat_carriers": {"median_free_path_nm": 27, "median_speed_km_per_s": 2.0, "median_lifetime_ps": 11, "percent_of_heat_capacity_that_carries_half_the_heat": 1.8}, "frequency_below_which_heat_is_carried_cm-1": {"50%": 45, "90%": 100}, "percent_of_heat_by_frequency_cm-1": {"0 to 20": 20, "20 to 40": 23, "40 to 60": 21, "60 to 80": 18, "80 to 100": 8, "100 to 120": 6, "over 120": 4}, "percent_of_heat_by_branch": {"1": 25, "2": 13, "3": 28, "4": 6, "5": 3, "6": 4, "7 to 36": 21}, "modes_that_carry_the_most_heat": [{"branch": 3, "at": "q = (1/9, 0, 0)", "equivalent_wavevectors": 6, "frequency_cm-1": 20, "speed_km_per_s": 3.9, "lifetime_ps": 74, "percent_of_heat": 5.6}, {"branch": 1, "at": "q = (1/9, 0, 1/11)", "equivalent_wavevectors": 12, "frequency_cm-1": 15, "speed_km_per_s": 2.1, "lifetime_ps": 110, "percent_of_heat": 4.3}, {"branch": 1, "at": "q = (1/9, 0, 0)", "equivalent_wavevectors": 6, "frequency_cm-1": 11, "speed_km_per_s": 2.1, "lifetime_ps": 120, "percent_of_heat": 2.8}, {"branch": 3, "at": "q = (0, 0, 1/11)", "equivalent_wavevectors": 2, "frequency_cm-1": 19, "speed_km_per_s": 4.0, "lifetime_ps": 85, "percent_of_heat": 2.3}, {"branch": 3, "at": "q = (1/9, 1/9, 0)", "equivalent_wavevectors": 6, "frequency_cm-1": 34, "speed_km_per_s": 3.8, "lifetime_ps": 38, "percent_of_heat": 2.1}, {"branch": 3, "at": "q = (1/9, 0, 1/11)", "equivalent_wavevectors": 12, "frequency_cm-1": 29, "speed_km_per_s": 4.0, "lifetime_ps": 14, "percent_of_heat": 1.9}, {"branch": 2, "at": "q = (1/9, 0, 1/11)", "equivalent_wavevectors": 12, "frequency_cm-1": 16, "speed_km_per_s": 2.3, "lifetime_ps": 37, "percent_of_heat": 1.7}, {"branch": 3, "at": "q = (2/9, 1/9, 1/11)", "equivalent_wavevectors": 24, "frequency_cm-1": 55, "speed_km_per_s": 3.4, "lifetime_ps": 11, "percent_of_heat": 1.6}], "heat_capacity_weighted_anharmonic_linewidth_percent_of_frequency": 1.8, "cubic_forces_at_classical_thermal_displacements_percent_of_harmonic": 21, "four_phonon_percent_of_heat_carrying_phonons_scattering": 6, "tunnelling_percent_of_conductivity": 5}, "structure": {"cell": {"a": 8.37, "c": 6.387}, "sites": [["Ba", "3f", 0.3568, 0, 0], ["Sr", "3g", 0.6979, 0, 0.5], ["As", "4h", "1/3", "2/3", 0.3048], ["P", "2e", 0, 0, 0.1809]], "relaxed_in": "r²SCAN+rVV10", "starting_structure": "a calculated one from the Open Quantum Materials Database"}, "ground_state": {"method": "r²SCAN+rVV10", "program": "dft", "energy_above_hull_meV_per_atom": 19, "magnetic_order": "none"}, "notes_on_the_results": {"notes": ["The conductivity would be 7% higher without four-phonon scattering, and unchanged in the relaxation-time approximation.", "Our own correction for the longest sound waves, which phono3py's mesh samples poorly, gives 9% of the conductivity.", "The grains' walls are taken to scatter every phonon. The conductivity in grains includes 0.13 W/(m K) of tunnelling, which was calculated again with the walls' scattering added to the modes' widths. The values by axis within one grain include tunnelling.", "Tunnelling isn't calculated again for the mean values without four-phonon scattering and with one isotope of each element, but is held at 0.12 W/(m K).", "By the fitted force constants, the lowest optical mode at Γ is 77 cm⁻¹, with 68% of its kinetic energy on Ba and 25% on As; and the lowest mode of the waves that double the cell, at M, is 47 cm⁻¹, moving the atoms mostly perpendicular to c, with 42% of its kinetic energy on Ba, 36% on As and 20% on Sr. A mode can be low because its atoms are heavy, so these shares needn't show which atom is held most loosely.", "A separate calculation of its harmonic spectrum, by frozen waves, found no imaginary mode at its own wavevectors.", "The remaining notes are on the crystal's structure and ground state.", "At its size, the gap in r²SCAN+rVV10 is typically 20 to 40% too narrow, by our tests, and can be under half the real one."]}, "run_times": {"this_property": ["Drawing of randomly displaced supercells: 2 s on 4 vCPUs (AMD EPYC).", "r²SCAN+rVV10 single point, 94 runs: from 8 s (48 atoms, 4 k-points) to 36 s (60 atoms, 12 k-points) on 16 vCPUs (AMD EPYC), summing to 27 min.", "r²SCAN DFPT permittivity and Born charges with their ground state (12 atoms, 80 k-points, 252-point k-mesh for the density and further k-points of its own for the field's response): 62 s on 16 vCPUs (AMD EPYC).", "phono3py and FourPhonon, phonon Boltzmann transport with three-phonon scattering and randomly sampled four-phonon processes, after a fit of force constants to given forces (12 atoms, 891 three-phonon q-points): 3.3 min on 16 vCPUs (AMD EPYC).", "Together these used 8.2 vCPU-hours."]}}